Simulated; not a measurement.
{"formula": "Ca3Ni2", "space_group": "Cmmm", "property": "electric field gradients and quadrupole couplings", "method": {"name": "r²SCAN", "program": "our DFT code", "known_error": "In our tests on 74 crystals, none a known magnet or with a U, 83 quadrupole couplings lay typically 10% from the measured ones, but small ones can be far off, and in four salts with nearly degenerate d orbitals Fe's Mössbauer splittings were mostly 1.6 to 3 times too large."}, "notes": ["The gradients are for atoms at rest. Vzz is the tensor's principal value of largest size. A coupling is the size of eQVzz/h, for the isotope's tabulated quadrupole moment Q (Stone, IAEA, INDC(NDS)-0833, 2021). A site's number counts its element's sites in the structure's order.", "The gradient at Ni is less sure than the known error says. In our repeats of gradients over 0.3 × 10²¹ V/m² that passed our other checks, our DFT code's and VASP's sizes differed by over a quarter at 17 of 48 sites of Ni and 12 of 44 of Ir, against 4% of all others.", "The gradients are those of the magnetic state, whose order, uneven filling of the orbitals or slight distortion can give a site a gradient or an asymmetry that the structure's symmetry forbids. Where it makes a site's atoms differ, the largest is given. An NQR line leaves out the hyperfine field of that order, which would split it."], "caution": "Some of these results are doubtful; see the notes after them.", "values": {"sites": {"Ca1": {"Vzz_1e21_V_per_m2": -2.36, "asymmetry": 0.42, "Vzz_axis": "along b (towards a neighbouring Ni)", "isotope": "43Ca", "quadrupole_coupling_size_MHz": 2.33, "highest_NQR_line_MHz": 0.491}, "Ca2": {"Vzz_1e21_V_per_m2": -2.2, "asymmetry": 0.38, "Vzz_axis": "along c", "isotope": "43Ca", "quadrupole_coupling_size_MHz": 2.17, "highest_NQR_line_MHz": 0.459}, "Ni": {"Vzz_1e21_V_per_m2": 1.22, "asymmetry": 0.48, "isotope": "61Ni", "quadrupole_coupling_size_MHz": 4.78, "highest_NQR_line_MHz": 2.48}}}, "structure": {"cell": {"a": 4.026, "b": 15.036, "c": 4.217}, "sites": [["Ca", "2a", 0, 0, 0], ["Ca", "4j", 0, 0.3446, 0.5], ["Ni", "4i", 0, 0.2136, 0]], "relaxed_in": "r²SCAN", "starting_structure": "a calculated one from the Alexandria database"}, "ground_state": {"method": "r²SCAN", "program": "our DFT code", "energy_above_hull_meV_per_atom": 54, "magnetic_order": "antiferromagnetic", "kind_of_order_is_decided_in_this_method": false}, "notes_on_the_results": {"notes": ["At Ni, a coarser mesh of k-points may change the gradient by up to a quarter, or by 0.04 × 10²¹ V/m² where it is small.", "The remaining notes are on the crystal's structure and ground state.", "The crystal lies 54 meV per atom above another structure of this formula, one from our own calculations in space group C2/m.", "The magnetic order is undecided, since the lowest states are too close to rank with confidence. Only some starts reach its moments, and DFT often gives such a metal moments that the real one lacks, so this one's may not be real."]}, "run_times": {"this_property": ["Our DFT code, r²SCAN single point with electric field gradients, 2 runs (10 atoms, spin-polarised): 57 s (960 k-points) and 71 s (1,568 k-points) on 16 vCPUs (AMD EPYC)."]}}